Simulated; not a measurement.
{"formula": "Ge3As4", "space_group": "P-43m", "property": "Raman spectrum", "method": {"name": "harmonic modes at Γ, from force constants, Born charges and Raman tensors by perturbation theory in r²SCAN, with Placzek's formula for a powder's areas at 532 nm and 300 K, off resonance", "program": "The DFT code, with our own scripts for the modes, their symmetries and their areas", "known_error": "In our tests on 40 insulators, half of 110 measured Raman lines were met within 1.4%, and nine in ten within 7%."}, "notes": ["Strongest means of largest area. Widths aren't calculated, and a narrow line may stand taller.", "Only a few kinds of bond are examined in naming a mode's motion, so it may also stretch others.", "Stability away from Γ wasn't calculated."], "caution": "Some of these results are doubtful; see the notes after them.", "values": {"lines_allowed_by_symmetry": 5, "strongest_line_cm-1": null, "strongest_line_percent_of_area": null, "strongest_line_efficiency_1e-9_per_cm_per_sr": null, "total_efficiency_1e-9_per_cm_per_sr": null, "lines": [{"frequency_cm-1": 114, "symmetry": "T2", "area_percent_of_strongest": null, "kinetic_energy_and_motion": "As 72%, Ge 28%"}, {"frequency_cm-1": 193, "symmetry": "A1", "area_percent_of_strongest": null, "kinetic_energy_and_motion": "As 100%"}, {"frequency_cm-1": 205, "symmetry": "E", "area_percent_of_strongest": null, "kinetic_energy_and_motion": "As 100%"}, {"frequency_cm-1": 218, "symmetry": "T2", "area_percent_of_strongest": null, "kinetic_energy_and_motion": "Ge 63%, As 37%; stretches Ge–As"}, {"frequency_cm-1": 279, "symmetry": "T2", "area_percent_of_strongest": null, "kinetic_energy_and_motion": "Ge 67%, As 33%; stretches Ge–As"}], "optical_modes_by_where_symmetry_allows_them": {"Raman": "A1 + E", "Raman and infrared": "3T2", "neither Raman nor infrared": "2T1"}, "mean_electronic_permittivity": 16.73}, "structure": {"cell": {"a": 5.463}, "sites": [["Ge", "3c", 0, 0.5, 0.5], ["As", "4e", 0.2207, 0.2207, 0.2207]], "relaxed_in": "r²SCAN", "starting_structure": "a calculated one from the Materials Project"}, "ground_state": {"method": "r²SCAN", "program": "dft", "energy_above_hull_meV_per_atom": 56, "magnetic_order": "none"}, "notes_on_the_results": {"notes": ["In r²SCAN the least direct gap is only 0.48 eV, under our limit of 0.7 eV, below which a response of third order depends strongly on the gap, and may not be converged. So the lines' areas are unsettled, and nothing that rests on them counts as a value.", "By the unsettled areas, the line of largest area, at 114 cm⁻¹ and of symmetry T2, has an efficiency of 60821 × 10⁻⁹ per cm and steradian, and 35% of the area of all the transverse lines. Together, they have 171476 × 10⁻⁹ per cm and steradian.", "The line at 193 cm⁻¹ is 94% as strong as the strongest, so a small error could make them change places.", "With a least direct gap of only 0.48 eV in r²SCAN, the Raman strengths are rough, and in our test a gap of 1.2 eV gave ZnO the wrong strongest line. They grow fast as a gap narrows, so any error in the gap shows in them, and a laser of 2.33 eV that is near the real gap, or above it, gives other strengths, by resonance.", "Polar modes are given at their transverse frequencies, with only the Raman area that is scattered within about 15 cm⁻¹ of those. Their longitudinal and oblique waves scatter at other frequencies, up to 285 cm⁻¹, and are left out of the lines, the total and the shares.", "The remaining notes are on the crystal's structure and ground state.", "In r²SCAN, a gap as narrow as this crystal's is often half the real one, or less."]}, "run_times": {"this_property": ["r²SCAN DFPT Γ-point phonons, permittivity and Born charges with their ground state (7 atoms, 256 k-points, 11×11×11 k-mesh for the density and further k-points of its own for the field's response): 39 s on 16 vCPUs (AMD EPYC).", "r²SCAN DFPT Raman tensors and χ⁽²⁾ with their ground state (7 atoms, 5×5×5 k-mesh, 10×10×10 k-mesh for the density and further k-points of its own for the field's response): 4.5 min on 16 vCPUs (Intel Xeon).", "Together these used 82 vCPU-minutes."]}}